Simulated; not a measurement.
{"step": "Mo(N(CH3)2)4* + O* → Mo(CH3NCH2)(N(CH3)2)3* + OH*", "face": "Mo(111)", "about": "Part of a network of reactions for the thermal atomic layer deposition of Mo on itself. The slab was cut from the crystal at rev-vdW-DF2's lattice (a = 3.149 Å), and is 9.7 Å thick, with its lowest 50% of atoms held. In rev-vdW-DF2 its surface energy is 8% above that of the lowest face that was tried, (110). In rev-vdW-DF2's tests of this slab with Cl, CO and an adatom, a finer k-mesh than the energies' moved an energy of adsorption by up to 0.03 eV (1.5%), a wider cell (where the site was the same) by 0.010 eV (0.6%), and more held layers by 0.06 eV (3.7%), where the percentages are of those energies' mean size.", "method": "Plane-wave PAW DFT in our DFT code. rev-vdW-DF2 made the structures and vibrations, from starts that learned potentials proposed, and r²SCAN+rVV10, optB88-vdW and RPBE are single points on those structures. optB88-vdW is close kin to rev-vdW-DF2, so their agreement shows little, and RPBE has no dispersion, so it binds large fragments too weakly. A star marks what is adsorbed. Each fragment is alone in its cell on a clean face, where a film that grows is crowded and rough. Energies are electronic, with no zero-point energy unless they say so. The slab is Mo108, with its lowest 54 atoms held, in a cell of 1.55 nm² by 27.5 Å, with a dipole correction. Its k-mesh is 2×2 shifted for structures and 2×2 shifted for energies, which are extrapolated from a Gaussian smearing of 0.2 eV. Each energy had a search for lower electronic states. rev-vdW-DF2's also tested for a magnet, and the other methods have spin only where it found one. Wavenumbers are with the slab held still, so by the reduced mass the stretch of a bond to one of its atoms is too low, by up to about half where that atom is much the lighter. Reactants and products are each at their lowest found, and apart, from runs that aren't among those timed here. For a metal complex that any cycle doses, a whole silane, H2, O2, O3 and N2O, that is only among the forms in which it lands from the gas. Atoms count as bonded within 1.22 times the sum of their covalent radii plus 0.1 Å, and hollows of different stacking aren't told apart.", "search": "The learned potential PET-MAD began 18 scans and 40 guesses with the bonds half made, and refined the lowest, which it also tried at 24 other places. Another learned potential climbed from 32 copies of the lowest tops. DFT tried 3 of the lowest paths, and a lower one may exist. Moves between sites and conformers are taken to be faster than the step. One calculator jumped between all these structures, which is the likely cause of any warning on its trajectory's energy.", "known_errors": ["Against 15 barriers of small molecules on Ru, Rh, Ir and NiAl, derived from measurements (three are those of functionals that match molecular beams, one of them RPBE), the mean absolute error was 0.41 eV (46% of the mean size) in rev-vdW-DF2, 0.50 (55%) in r²SCAN+rVV10, 0.35 (39%) in optB88-vdW and 0.16 (18%) in RPBE. On average rev-vdW-DF2 put the 7 from the gas 0.56 eV (77%) too low, the 5 splittings on the surface 0.29 eV (31%) too low and the 3 recombinations 0.28 eV (22%) too high. In rev-vdW-DF2, 29 differences between them of over 0.2 eV (0.87 on average) were 58% off, and 86% had the right sign. So rev-vdW-DF2 missed our pass mark (0.2 eV and 25%, with differences under 50% off and 85% right in sign). RPBE met it. Trends between faces are barely tested. No measured case had a halogen, a precursor or a large ligand, or was on Mo or a silicide.", "In all 26 whole reactions that were checked against tabulated enthalpies (of metal halides, carbonyls and RuO₄), all four methods put the way from the gaseous precursor to the film too far uphill, by a mean 1.6 to 1.9 eV a molecule (47% to 57% of the mean size). Their spread doesn't show this error, and how it's shared among the steps is unknown.", "A random 162 steps were searched again on PET-MAD alone, about three times as hard and from another seed. In rev-vdW-DF2 its top was over 0.1 eV lower (about 14% of a typical barrier) in 24, and that much higher in 11. Only 10 of the lower ones were converged saddles that lead to the products, and those were at most 0.5 eV lower.", "As a test of the program alone, VASP made r²SCAN+rVV10 single points on the same structures for 1099 steps of smaller fragments without spin. Its barriers differed from our DFT code's by a mean 0.004 eV (0.6% of their mean size), and by at most 0.03."], "outcome": "The top is a saddle that was converged on DFT's forces, with a negative curvature along its mode. DFT relaxations from its two sides gave the structures before and after it. Those could stop at 0.05 eV/Å, so either may be a shelf and no true minimum.", "top_above_the_reactants_eV": {"rev-vdW-DF2": 0.73, "r²SCAN+rVV10": 0.69, "optB88-vdW": 0.71, "RPBE": 0.73, "range": "0.04 eV, 6% of their mean size (0.04 eV without RPBE)"}, "reaction_energy_eV": {"rev-vdW-DF2": -0.44, "r²SCAN+rVV10": -0.58, "optB88-vdW": -0.34, "RPBE": -0.38, "range": "0.24 eV, 55% of their mean size (0.24 eV without RPBE)", "signs": "agree"}, "rates": {"about": "By transition-state theory, at kT/h over the highest in free energy of the top and the two sides, with no tunnelling, diffusion or count of equivalent paths. Where two fragments meet, a constant is per site, and is to be multiplied by both coverages. The adsorbate's atoms vibrate harmonically on a rigid slab, with imaginary modes and those under 50 cm⁻¹ raised to that, which understates the entropy of what is loosely bound.", "°C": [200, 300, 400], "forward": {"rev-vdW-DF2_zero_point_change_to_the_top_eV": -0.2, "rev-vdW-DF2_prefactor_over_the_top_at_300_°C_per_s": "2.8e+12", "log10_rate_constant_per_s": {"rev-vdW-DF2": [6.8, 7.8, 8.5], "r²SCAN+rVV10": [7.2, 8.1, 8.8], "optB88-vdW": [7.0, 8.0, 8.7], "RPBE": [6.7, 7.8, 8.5], "range": [0.5, 0.3, 0.3], "range_without_RPBE": [0.4, 0.3, 0.3]}}, "backward": {"rev-vdW-DF2_zero_point_change_to_the_top_eV": -0.14, "rev-vdW-DF2_prefactor_over_the_top_at_300_°C_per_s": "1.4e+13", "log10_rate_constant_per_s": {"rev-vdW-DF2": [2.2, 4.2, 5.5], "r²SCAN+rVV10": [1.1, 3.2, 4.7], "optB88-vdW": [3.4, 5.2, 6.4], "RPBE": [2.8, 4.7, 5.9], "range": [2.3, 2.0, 1.7], "range_without_RPBE": [2.3, 2.0, 1.7]}}}, "in_rev-vdW-DF2": {"apart": {"Mo(N(CH3)2)4*": "Mo to 5 Mo; N to 1 Mo (×3); C to 1 Mo; H to 1 Mo", "O*": "O to 4 Mo", "Mo(CH3NCH2)(N(CH3)2)3*": "Mo to 7 Mo; C to 2 Mo; H to 1 Mo; N to 1 Mo (×3); C to 1 Mo (×2)", "OH*": "O to 2 Mo"}, "along_the_path": {"before": {"eV_against_the_top_on_the_structures_mesh": -0.56, "parting_C34–H35_Å": 1.14, "forming_H35–O38_Å": 2.07, "bonded": "Mo to 4 Mo; N to 1 Mo (×3); C to 1 Mo; H to 1 Mo; O to 2 Mo"}, "top": {"eV_against_the_top_on_the_structures_mesh": 0.0, "parting_C34–H35_Å": 1.41, "forming_H35–O38_Å": 1.25, "bonded": "Mo to 4 Mo; N to 1 Mo (×3); C to 1 Mo; O to 2 Mo"}, "after": {"eV_against_the_top_on_the_structures_mesh": -0.42, "parting_C34–H35_Å": 2.21, "forming_H35–O38_Å": 0.97, "bonded": "Mo to 4 Mo; N to 1 Mo (×3); C to 1 Mo; O to 2 Mo"}}, "at_the_top": {"bonds_to_the_slab_Å": {"Mo1–Mo(s)": [2.52, 3.01, 3.02, 3.16], "N6–Mo(s)": [2.12], "N24–Mo(s)": [2.14], "N33–Mo(s)": [2.24], "C34–Mo(s)": [2.31], "O38–Mo(s)": [2.01, 2.07]}, "own_bonds_Å": {"Mo1–N6": 2.44, "C2–N6": 1.46, "N6–C7": 1.48, "Mo1–N15": 2.0, "C11–N15": 1.46, "N15–C16": 1.44, "Mo1–N24": 2.25, "C20–N24": 1.48, "N24–C25": 1.46, "Mo1–N33": 2.14, "C29–N33": 1.48, "N33–C34": 1.47, "H35–O38": 1.25}, "bader_charge_e": -1.92, "bader_charges_e": {"Mo1": 1.17, "C2": 0.27, "N6": -1.08, "C7": 0.29, "C11": 0.33, "N15": -1.04, "C16": 0.29, "C20": 0.28, "N24": -1.09, "C25": 0.3, "C29": 0.3, "N33": -1.1, "C34": -0.04, "O38": -1.11}, "work_function_eV": {"clean": 4.27, "with_it": 3.26}, "d_band_centre_of_the_bonded_atoms_when_clean_eV": -0.13, "largest_move_of_a_slab_atom_Å": 0.3, "wavenumbers_cm-1": "1330i 7i 58 69 88 96 113 119 126 137 146 157 168 172 179 187 205 228 232 253 261 262 268 270 293 299 313 316 329 345 357 368 378 384 393 420 436 488 500 508 532 577 611 876 884 888 903 977 1009 1013 1026 1039 1051 1053 1056 1057 1081 1097 1098 1103 1108 1116 1125 1155 1182 1185 1190 1241 1346 1357 1361 1370 1373 1379 1390 1392 1395 1399 1403 1406 1408 1417 1419 1422 1425 1433 1438 1440 1450 1456 1458 2602 2647 2660 2817 2819 2869 2869 2879 2888 2894 2905 2907 2915 2921 2936 2941 2944 2945 2964 2969 2974 2976 3028", "structure_Å": "Mo1 0.00 0.00 1.87; C2 -2.63 2.21 2.15; H3 -3.12 1.34 1.67; H4 -3.02 3.17 1.72; H5 -2.93 2.23 3.22; N6 -1.18 2.13 1.98; C7 -0.58 3.17 2.84; H8 -0.66 2.90 3.91; H9 0.49 3.32 2.61; H10 -1.09 4.14 2.69; C11 1.29 0.87 4.30; H12 2.17 0.42 4.79; H13 1.14 1.88 4.74; H14 0.41 0.25 4.56; N15 1.47 0.94 2.85; C16 2.68 1.65 2.50; H17 3.23 1.98 3.39; H18 3.36 1.00 1.88; H19 2.46 2.55 1.87; C20 2.42 -1.84 2.94; H21 2.16 -1.67 4.00; H22 3.10 -1.04 2.62; H23 2.96 -2.80 2.87; N24 1.21 -1.89 2.09; C25 0.49 -3.11 2.43; H26 0.09 -3.07 3.46; H27 -0.35 -3.25 1.73; H28 1.16 -3.98 2.36; C29 -2.24 -0.25 3.69; H30 -1.98 -0.93 4.53; H31 -3.33 -0.07 3.73; H32 -1.71 0.70 3.84; N33 -1.86 -0.91 2.41; C34 -2.54 -2.21 2.42; H35 -2.87 -3.23 1.50; H36 -3.53 -2.09 2.88; H37 -1.98 -2.97 2.98; O38 -3.12 -4.42 1.20; Mo(s) -0.16 -0.10 -0.65; Mo(s) -2.40 -1.33 0.29; Mo(s) -0.23 2.45 0.11; Mo(s) 2.01 -1.44 0.15; Mo(s) -2.38 -3.94 -0.67; Mo(s) -4.57 -5.24 0.07"}}, "notes": ["Whatever has over nine atoms other than H is in a wider cell than the rest. Each energy is taken against its own cell's clean slab."], "run_times": ["a search for a fragment's poses with the learned potential PET-MAD (145 atoms): 3,630 s on 16 vCPUs (AMD EPYC).", "a search for a step's saddles with the learned potential PET-MAD (146 atoms): 4,780 s on 16 vCPUs (Intel Xeon).", "rev-vdW-DF2 search for a saddle and its ends in our DFT code, with the learned potential PET-MAD choosing the steps, 2 runs (146 atoms): 1,400 to 3,578 s each on 16 vCPUs (AMD EPYC, Intel Xeon).", "rev-vdW-DF2 relaxation of a slab in our DFT code (108 atoms): 110 s on 16 vCPUs (AMD EPYC).", "rev-vdW-DF2 single point on a slab in our DFT code, with a search for lower electronic states, 3 runs (108 to 146 atoms): 54 to 935 s each on 16 vCPUs (AMD EPYC).", "r²SCAN+rVV10 single point on a slab in our DFT code, with a search for lower electronic states, 2 runs (108 to 146 atoms): 330 to 1,006 s each on 16 vCPUs (Intel Xeon).", "optB88-vdW single point on a slab in our DFT code, with a search for lower electronic states, 2 runs (108 to 146 atoms): 64 to 173 s each on 16 vCPUs (AMD EPYC, Intel Xeon).", "RPBE single point on a slab in our DFT code, with a search for lower electronic states, 2 runs (108 to 146 atoms): 70 to 124 s each on 16 vCPUs (AMD EPYC, Intel Xeon).", "searches for saddles and their ends with a learned potential, and not DFT (146 atoms): 47 s on one shared H100.", "rev-vdW-DF2 force constants of an adsorbate by finite differences in our DFT code, 7 runs (146 atoms): 1,264 to 4,189 s each on 16 vCPUs (AMD EPYC, Intel Xeon)."]}